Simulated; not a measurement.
{"pair": "Na–Os", "atomic_numbers": [11, 76], "series": ["Short-range repulsion between Na and another atom", "Short-range repulsion between Os and another atom"], "about": "The energy of two neutral atoms as they're pushed together, over that of the separate atoms in the same method. It sets how an ion scatters and slows in plasma etching, sputtering and implantation. Each value is that of the lowest electronic state found with the nuclei at rest. A real collision can be too fast to stay in that state, and can eject electrons, and in a solid the neighbours change the last few eV.", "method": "All-electron calculations in PySCF, spin-unrestricted, with scalar relativity (spin-free X2C), Gaussian nuclei, density fitting and no spin–orbit coupling. The basis is Dyall's uncontracted all-electron triple-zeta one, to which we added even-tempered diffuse functions, and d and f functions in its gaps. It has no counterpoise correction. Of the functionals, r²SCAN is the main one, and only ωB97M-V has a term for dispersion.", "search": "At each distance r²SCAN searched the spins and the numbers of filled σ, π, δ and φ orbitals, in the like double-zeta basis, with real orbitals and the symmetry C2v. It moved one electron at a time, tried the neighbouring distances' configurations and orbitals, and tried opposite spins on the two atoms. The other methods ranked up to twelve of its configurations within 2 eV of its lowest, in that basis. Its own lowest few and each of theirs were then run in the triple-zeta basis, where each method gives its lowest. They all start from r²SCAN's orbitals, so they can miss a state that it puts higher or lacks, as where Hartree–Fock would part the two spins further, or slide into another of the same symmetry. No solution's stability was tested, so one may be a saddle point, and too high. For each free atom, up to eight within 2 eV were run in every method. A d-block atom was also run from every high-spin filling of its s and d orbitals, and of their hybrids. Under about 100 eV, Hartree–Fock then made a like search of its own for the pair, and gives the lower of its two results. MP2 and CCSD(T) weren't run on that search's states.", "correlated_methods": "CCSD(T) is unrestricted MP2 in the triple-zeta basis, plus the difference between CCSD(T) and MP2 in the double-zeta one, without its highest empty orbitals. For the pair it's the lowest over the configurations that are lowest in r²SCAN, ωB97M-V or MP2. A run with an amplitude over 0.6 has broken down, and isn't counted, for the pair or for an atom. CCSD(T) also needs the same Hartree–Fock determinant in both bases. So under 100 eV it isn't given where a jump in the difference between their MP2 correlation energies suggests otherwise, as at about 0.2% of points. MP2 and CCSD(T) correlate the outer 15 of the 87 electrons, and are given only at distances where a gap still lies between those and the rest. In MP2 tests of four heavy pairs that freeze shallow shells, that raised the repulsion by up to 4% at 20 to 110 eV, and by up to 16% at a few eV.", "formulas": "ZBL, Kr–C and Molière aren't calculations of this pair. They're the general screened Coulomb formulas that simulators of sputtering and implantation use, with the last two on Firsov's screening length, as in SDTrimSP's manual (Mutzke et al., report IPP 2019-02).", "numerical_checks": "A sample of 89 pairs was searched again, about twice as widely. Atoms with open d shells are the hardest to search, and there is one such atom in 39 of those pairs, and two in 14. Of the sample's 1845 distances, the second search was over 0.05 eV lower at 5 (at worst by 0.08 eV, for Mg–La at 2.2 Å, or 4% of its energy of 2.11 eV), and the first at 4 (at worst by 0.12 eV, for Br–Zr at 2 Å, or 7.1% of its energy of -1.67 eV). At 24 test geometries of 12 pairs, a much finer grid, exact integrals on the same density, and dropping fewer nearly dependent functions each moved r²SCAN's repulsion by at most 0.004 eV, and at most 0.7%.", "lab_check": "This sort of pair hasn't been checked against measurements, which we have only for pairs of noble gases. Pairs of noble gases missed our check against 26 curves of 14 pairs, which were fitted to the scattering of fast beams between 1954 and 1974, and mostly come from one review (Leonas, Sov. Phys. Usp. 15, 266 (1973)). At the middles of those curves, from 0.4 to 78 eV, r²SCAN's closest approach is off by a mean 5.4% (the mark was 5%, the signed mean is +3.7% and the worst 13%), CCSD(T)'s by 5.4% and the ZBL formula's by 9.7%. In its changes between pairs, of a mean 0.61 Å, r²SCAN is off by 21% (the mark was a third), with the right sign in 219 of the 222 over 0.1 Å.", "doubts": ["All the methods lack spin–orbit coupling, which is strong in Os. In rough tests of six pairs with W, Pt, Pb or Bi (smeared r²SCAN without spin, in the double-zeta basis), it raised the repulsion by 8 to 48% at 2 to 5 eV, and moved it by up to 5% near 35 eV, and by at most 0.6% over 200 eV. So the last few eV are probably too low, and the free atom's spin needn't be the real one's."], "free_atoms_in_r²SCAN": {"Na": {"spin": 1, "highest_filled_level_eV": -3.11}, "Os": {"spin": 4, "highest_filled_level_eV": -5.02}}, "energies_eV": [{"distance_Å": 0.25, "r²SCAN": 7965.2, "LDA": 7952.6, "PBE0": 7963.5, "ωB97M-V": 7966.3, "Hartree–Fock": 7970.0, "ZBL": 8664.8, "Kr–C": 8124.2, "Molière": 8188.2}, {"distance_Å": 0.3, "r²SCAN": 5074.2, "LDA": 5064.6, "PBE0": 5072.5, "ωB97M-V": 5074.5, "Hartree–Fock": 5075.7, "ZBL": 5612.1, "Kr–C": 5263.7, "Molière": 5511.5}, {"distance_Å": 0.35, "r²SCAN": 3387.2, "LDA": 3378.9, "PBE0": 3385.9, "ωB97M-V": 3387.5, "Hartree–Fock": 3389.0, "ZBL": 3794.6, "Kr–C": 3553.0, "Molière": 3881.0}, {"distance_Å": 0.4, "r²SCAN": 2355.9, "LDA": 2348.3, "PBE0": 2354.9, "ωB97M-V": 2356.3, "Hartree–Fock": 2358.7, "ZBL": 2653.3, "Kr–C": 2474.7, "Molière": 2820.3}, {"distance_Å": 0.45, "r²SCAN": 1685.7, "LDA": 1678.6, "PBE0": 1684.8, "ωB97M-V": 1686.1, "Hartree–Fock": 1689.0, "MP2": 1687.7, "CCSD(T)": 1687.8, "ZBL": 1906.1, "Kr–C": 1767.8, "Molière": 2096.3}, {"distance_Å": 0.5, "r²SCAN": 1224.2, "LDA": 1218.1, "PBE0": 1223.5, "ωB97M-V": 1224.7, "Hartree–Fock": 1227.3, "MP2": 1226.2, "CCSD(T)": 1226.4, "ZBL": 1399.8, "Kr–C": 1289.6, "Molière": 1584.3}, {"distance_Å": 0.6, "r²SCAN": 667.0, "LDA": 662.5, "PBE0": 666.5, "ωB97M-V": 667.5, "Hartree–Fock": 668.7, "MP2": 668.2, "CCSD(T)": 668.4, "ZBL": 795.2, "Kr–C": 721.9, "Molière": 937.2}, {"distance_Å": 0.7, "r²SCAN": 386.5, "LDA": 382.8, "PBE0": 386.0, "ωB97M-V": 386.7, "Hartree–Fock": 387.8, "MP2": 387.4, "CCSD(T)": 387.6, "ZBL": 476.0, "Kr–C": 425.9, "Molière": 572.6}, {"distance_Å": 0.8, "r²SCAN": 237.7, "LDA": 234.2, "PBE0": 237.5, "ωB97M-V": 238.0, "Hartree–Fock": 240.3, "MP2": 239.5, "CCSD(T)": 239.6, "ZBL": 296.1, "Kr–C": 261.2, "Molière": 357.6}, {"distance_Å": 0.9, "r²SCAN": 150.5, "LDA": 147.5, "PBE0": 150.5, "ωB97M-V": 151.2, "Hartree–Fock": 154.0, "MP2": 152.4, "CCSD(T)": 152.8, "ZBL": 189.9, "Kr–C": 164.9, "Molière": 227.0}, {"distance_Å": 1.0, "r²SCAN": 96.84, "LDA": 93.73, "PBE0": 96.82, "ωB97M-V": 97.32, "Hartree–Fock": 100.5, "MP2": 98.54, "CCSD(T)": 99.0, "ZBL": 124.8, "Kr–C": 106.4, "Molière": 146.0}, {"distance_Å": 1.1, "r²SCAN": 61.99, "LDA": 59.3, "PBE0": 62.02, "ωB97M-V": 62.47, "Hartree–Fock": 66.22, "MP2": 63.32, "CCSD(T)": 63.79, "ZBL": 83.75, "Kr–C": 69.86, "Molière": 94.79}, {"distance_Å": 1.2, "r²SCAN": 39.94, "LDA": 37.63, "PBE0": 40.02, "ωB97M-V": 40.39, "Hartree–Fock": 43.81, "MP2": 40.88, "CCSD(T)": 41.28, "ZBL": 57.26, "Kr–C": 46.45, "Molière": 62.08}, {"distance_Å": 1.3, "r²SCAN": 25.69, "LDA": 23.8, "PBE0": 25.83, "ωB97M-V": 26.09, "Hartree–Fock": 29.09, "MP2": 26.45, "CCSD(T)": 26.68, "ZBL": 39.82, "Kr–C": 31.19, "Molière": 40.94}, {"distance_Å": 1.4, "r²SCAN": 16.62, "LDA": 14.99, "PBE0": 16.79, "ωB97M-V": 16.98, "Hartree–Fock": 19.79, "MP2": 17.18, "CCSD(T)": 17.35, "ZBL": 28.11, "Kr–C": 21.12, "Molière": 27.16}, {"distance_Å": 1.5, "r²SCAN": 11.0, "LDA": 9.587, "PBE0": 11.2, "ωB97M-V": 11.33, "Hartree–Fock": 13.99, "MP2": 11.46, "CCSD(T)": 11.55, "ZBL": 20.13, "Kr–C": 14.39, "Molière": 18.11}, {"distance_Å": 1.6, "r²SCAN": 7.516, "LDA": 6.288, "PBE0": 7.737, "ωB97M-V": 7.824, "Hartree–Fock": 9.78, "MP2": 7.915, "CCSD(T)": 7.944, "ZBL": 14.61, "Kr–C": 9.86, "Molière": 12.13}, {"distance_Å": 1.8, "r²SCAN": 2.836, "LDA": 1.987, "PBE0": 3.033, "ωB97M-V": 3.15, "Hartree–Fock": 4.893, "MP2": 3.35, "CCSD(T)": 3.178, "ZBL": 7.959, "Kr–C": 4.689, "Molière": 5.503}, {"distance_Å": 2.0, "r²SCAN": 0.501, "LDA": -0.144, "PBE0": 0.72, "ωB97M-V": 0.855, "Hartree–Fock": 2.523, "MP2": 1.015, "CCSD(T)": 0.821, "ZBL": 4.51, "Kr–C": 2.261, "Molière": 2.528}, {"distance_Å": 2.2, "r²SCAN": -0.678, "LDA": -1.201, "PBE0": -0.452, "ωB97M-V": -0.292, "Hartree–Fock": 1.307, "MP2": -0.148, "CCSD(T)": -0.364, "ZBL": 2.638, "Kr–C": 1.102, "Molière": 1.173}, {"distance_Å": 2.4, "r²SCAN": -1.227, "LDA": -1.668, "PBE0": -1.001, "ωB97M-V": -0.823, "Hartree–Fock": 0.694, "MP2": -0.679, "CCSD(T)": -0.918, "ZBL": 1.582, "Kr–C": 0.541, "Molière": 0.549}], "closest_approach": {"about": "The turning point of a head-on collision with that energy in the centre-of-mass frame, by interpolating each method's energies.", "values": [{"energy_eV": 1, "distance_Å": {"r²SCAN": 1.944, "LDA": 1.876, "PBE0": 1.967, "ωB97M-V": 1.982, "Hartree–Fock": 2.284, "MP2": 2.002, "CCSD(T)": 1.979, "ZBL": 2.586, "Kr–C": 2.227, "Molière": 2.242}, "formulas'_errors_in_%_of_r²SCAN's_distance": {"ZBL": 33.0, "Kr–C": 14.6, "Molière": 15.3}, "of_the_methods_but_Hartree–Fock": {"spread_in_%_of_r²SCAN's_distance": 6.5, "against_ZBL": "all stop the atoms closer together"}}, {"energy_eV": 3, "distance_Å": {"r²SCAN": 1.79, "LDA": 1.739, "PBE0": 1.802, "ωB97M-V": 1.81, "Hartree–Fock": 1.947, "MP2": 1.823, "CCSD(T)": 1.811, "ZBL": 2.151, "Kr–C": 1.922, "Molière": 1.956}, "formulas'_errors_in_%_of_r²SCAN's_distance": {"ZBL": 20.2, "Kr–C": 7.4, "Molière": 9.3}, "of_the_methods_but_Hartree–Fock": {"spread_in_%_of_r²SCAN's_distance": 4.7, "against_ZBL": "all stop the atoms closer together"}}, {"energy_eV": 10, "distance_Å": {"r²SCAN": 1.525, "LDA": 1.49, "PBE0": 1.531, "ωB97M-V": 1.534, "Hartree–Fock": 1.594, "MP2": 1.537, "CCSD(T)": 1.539, "ZBL": 1.723, "Kr–C": 1.596, "Molière": 1.649}, "formulas'_errors_in_%_of_r²SCAN's_distance": {"ZBL": 13.0, "Kr–C": 4.7, "Molière": 8.1}, "of_the_methods_but_Hartree–Fock": {"spread_in_%_of_r²SCAN's_distance": 3.2, "against_ZBL": "all stop the atoms closer together"}}, {"energy_eV": 30, "distance_Å": {"r²SCAN": 1.265, "LDA": 1.25, "PBE0": 1.266, "ωB97M-V": 1.268, "Hartree–Fock": 1.292, "MP2": 1.271, "CCSD(T)": 1.273, "ZBL": 1.381, "Kr–C": 1.31, "Molière": 1.376}, "formulas'_errors_in_%_of_r²SCAN's_distance": {"ZBL": 9.2, "Kr–C": 3.6, "Molière": 8.8}, "of_the_methods_but_Hartree–Fock": {"spread_in_%_of_r²SCAN's_distance": 1.9, "against_ZBL": "all stop the atoms closer together"}}, {"energy_eV": 100, "distance_Å": {"r²SCAN": 0.993, "LDA": 0.986, "PBE0": 0.993, "ωB97M-V": 0.994, "Hartree–Fock": 1.001, "MP2": 0.997, "CCSD(T)": 0.998, "ZBL": 1.055, "Kr–C": 1.015, "Molière": 1.088}, "formulas'_errors_in_%_of_r²SCAN's_distance": {"ZBL": 6.3, "Kr–C": 2.2, "Molière": 9.5}, "of_the_methods_but_Hartree–Fock": {"spread_in_%_of_r²SCAN's_distance": 1.2, "against_ZBL": "all stop the atoms closer together"}}, {"energy_eV": 300, "distance_Å": {"r²SCAN": 0.751, "LDA": 0.749, "PBE0": 0.751, "ωB97M-V": 0.751, "Hartree–Fock": 0.752, "MP2": 0.752, "CCSD(T)": 0.752, "ZBL": 0.797, "Kr–C": 0.771, "Molière": 0.838}, "formulas'_errors_in_%_of_r²SCAN's_distance": {"ZBL": 6.1, "Kr–C": 2.7, "Molière": 11.6}, "of_the_methods_but_Hartree–Fock": {"spread_in_%_of_r²SCAN's_distance": 0.5, "against_ZBL": "all stop the atoms closer together"}}, {"energy_eV": 1000, "distance_Å": {"r²SCAN": 0.532, "LDA": 0.531, "PBE0": 0.532, "ωB97M-V": 0.532, "Hartree–Fock": 0.533, "MP2": 0.533, "CCSD(T)": 0.533, "ZBL": 0.558, "Kr–C": 0.543, "Molière": 0.587}, "formulas'_errors_in_%_of_r²SCAN's_distance": {"ZBL": 4.9, "Kr–C": 1.9, "Molière": 10.3}, "of_the_methods_but_Hartree–Fock": {"spread_in_%_of_r²SCAN's_distance": 0.2, "against_ZBL": "all stop the atoms closer together"}}, {"energy_eV": 3000, "distance_Å": {"r²SCAN": 0.3662, "LDA": 0.3658, "PBE0": 0.3661, "ωB97M-V": 0.3662, "Hartree–Fock": 0.3663, "ZBL": 0.3824, "Kr–C": 0.3729, "Molière": 0.39}, "formulas'_errors_in_%_of_r²SCAN's_distance": {"ZBL": 4.4, "Kr–C": 1.8, "Molière": 6.5}, "of_the_methods_but_Hartree–Fock": {"spread_in_%_of_r²SCAN's_distance": 0.1, "against_ZBL": "all stop the atoms closer together"}}]}, "momentum_transfer_cross_section": {"about": "The classical scattering integral of 1 − cos θ over the impact area, at that energy in the centre-of-mass frame, by our own quadrature. A calculated curve counts only where it's positive, so the pair's attraction is left out. The nuclear stopping is the energy that the moving atom loses to one at rest, integrated over the impact area, and so is that area times half its loss in a head-on collision. It's for the elements' mean masses, and leaves out electronic stopping.", "values": [{"energy_eV": 100, "area_Å²": {"r²SCAN": 3.62, "LDA": 3.56, "PBE0": 3.62, "ωB97M-V": 3.63, "MP2": 3.64, "CCSD(T)": 3.66, "ZBL": 4.12, "Kr–C": 3.8, "Molière": 4.3}, "formulas'_errors_in_%_of_r²SCAN's_area": {"ZBL": 13.9, "Kr–C": 4.9, "Molière": 18.8}, "nuclear_stopping": {"Na on Os": {"energy_in_the_laboratory_eV": 112, "eV_Å²": {"r²SCAN": 78.0, "ZBL": 88.9}}, "Os on Na": {"energy_in_the_laboratory_eV": 927, "eV_Å²": {"r²SCAN": 646.0, "ZBL": 736.0}}}}, {"energy_eV": 300, "area_Å²": {"r²SCAN": 2.17, "LDA": 2.15, "PBE0": 2.17, "ωB97M-V": 2.17, "MP2": 2.18, "CCSD(T)": 2.18, "ZBL": 2.42, "Kr–C": 2.26, "Molière": 2.65}, "formulas'_errors_in_%_of_r²SCAN's_area": {"ZBL": 11.9, "Kr–C": 4.5, "Molière": 22.5}, "nuclear_stopping": {"Na on Os": {"energy_in_the_laboratory_eV": 336, "eV_Å²": {"r²SCAN": 140.0, "ZBL": 157.0}}, "Os on Na": {"energy_in_the_laboratory_eV": 2782, "eV_Å²": {"r²SCAN": 1160.0, "ZBL": 1300.0}}}}, {"energy_eV": 1000, "area_Å²": {"r²SCAN": 1.12, "LDA": 1.11, "PBE0": 1.11, "ωB97M-V": 1.12, "MP2": 1.12, "CCSD(T)": 1.12, "ZBL": 1.24, "Kr–C": 1.17, "Molière": 1.38}, "formulas'_errors_in_%_of_r²SCAN's_area": {"ZBL": 11.2, "Kr–C": 4.8, "Molière": 24.2}, "nuclear_stopping": {"Na on Os": {"energy_in_the_laboratory_eV": 1121, "eV_Å²": {"r²SCAN": 241.0, "ZBL": 268.0}}, "Os on Na": {"energy_in_the_laboratory_eV": 9275, "eV_Å²": {"r²SCAN": 1990.0, "ZBL": 2210.0}}}}, {"energy_eV": 3000, "area_Å²": {"r²SCAN": 0.56, "LDA": 0.558, "PBE0": 0.56, "ωB97M-V": 0.56, "ZBL": 0.611, "Kr–C": 0.58, "Molière": 0.66}, "formulas'_errors_in_%_of_r²SCAN's_area": {"ZBL": 9.1, "Kr–C": 3.6, "Molière": 17.9}, "nuclear_stopping": {"Na on Os": {"energy_in_the_laboratory_eV": 3363, "eV_Å²": {"r²SCAN": 362.0, "ZBL": 395.0}}, "Os on Na": {"energy_in_the_laboratory_eV": 27824, "eV_Å²": {"r²SCAN": 3000.0, "ZBL": 3270.0}}}}]}, "electronic_states": {"about": "In r²SCAN. The screening is the energy as a share of the bare nuclei's repulsion. The spin is the excess of electrons with one spin over those with the other, or 2S. Where S² is well over S(S + 1), the determinant mixes several spin states, and its spin needn't be the true ground state's. Other methods' spins are given where their lowest configuration's differs. A dipole is positive if the second atom's end is. The next configuration's energy is over the lowest's, and is given only where one that was run lies within 1 eV. It has to differ in its numbers of σ, π, δ or φ electrons, or of doubly filled orbitals.", "values": [{"distance_Å": 0.25, "screening": 0.165, "electrons": "31 σ, 36 π, 16 δ, 4 φ", "spin": 1, "S²": 0.76, "highest_filled_level_eV": -6.45, "dipole_D": 2.38, "starts_tried": 5}, {"distance_Å": 0.3, "screening": 0.126, "electrons": "32 σ, 35 π, 16 δ, 4 φ", "spin": 1, "S²": 0.76, "highest_filled_level_eV": -5.61, "dipole_D": 0.76, "starts_tried": 6}, {"distance_Å": 0.35, "screening": 0.0985, "electrons": "32 σ, 35 π, 16 δ, 4 φ", "spin": 1, "S²": 0.76, "highest_filled_level_eV": -5.76, "dipole_D": 0.42, "next_configuration_eV": 0.92, "starts_tried": 6}, {"distance_Å": 0.4, "screening": 0.0783, "electrons": "32 σ, 35 π, 16 δ, 4 φ", "spin": 1, "S²": 0.76, "highest_filled_level_eV": -5.86, "dipole_D": -0.27, "next_configuration_eV": 0.44, "starts_tried": 6}, {"distance_Å": 0.45, "screening": 0.063, "electrons": "32 σ, 35 π, 16 δ, 4 φ", "spin": 1, "S²": 0.76, "highest_filled_level_eV": -5.75, "dipole_D": -1.72, "next_configuration_eV": 0.19, "starts_tried": 11}, {"distance_Å": 0.5, "screening": 0.0508, "electrons": "32 σ, 35 π, 16 δ, 4 φ", "spin": 1, "S²": 0.78, "highest_filled_level_eV": -5.48, "dipole_D": -1.39, "spin_in_other_methods": {"Hartree–Fock": 3}, "next_configuration_eV": 0.57, "starts_tried": 12}, {"distance_Å": 0.6, "screening": 0.0332, "electrons": "33 σ, 34 π, 16 δ, 4 φ", "spin": 3, "S²": 3.76, "highest_filled_level_eV": -4.78, "dipole_D": 1.31, "spin_in_other_methods": {"LDA": 1, "ωB97M-V": 1}, "next_configuration_eV": 0.19, "starts_tried": 14}, {"distance_Å": 0.7, "screening": 0.0225, "electrons": "33 σ, 34 π, 16 δ, 4 φ", "spin": 3, "S²": 3.76, "highest_filled_level_eV": -4.73, "dipole_D": 1.99, "next_configuration_eV": 0.35, "starts_tried": 15}, {"distance_Å": 0.8, "screening": 0.0158, "electrons": "32 σ, 35 π, 16 δ, 4 φ", "spin": 3, "S²": 3.76, "highest_filled_level_eV": -4.21, "dipole_D": -1.32, "next_configuration_eV": 0.06, "starts_tried": 19}, {"distance_Å": 0.9, "screening": 0.0113, "electrons": "33 σ, 34 π, 16 δ, 4 φ", "spin": 3, "S²": 3.77, "highest_filled_level_eV": -3.6, "dipole_D": 0.81, "spin_in_other_methods": {"ωB97M-V": 1, "Hartree–Fock": 1}, "next_configuration_eV": 0.14, "starts_tried": 14}, {"distance_Å": 1.0, "screening": 0.00804, "electrons": "32 σ, 35 π, 16 δ, 4 φ", "spin": 1, "S²": 0.93, "highest_filled_level_eV": -2.35, "dipole_D": -4.36, "spin_in_other_methods": {"Hartree–Fock": 3}, "next_configuration_eV": 0.08, "starts_tried": 18}, {"distance_Å": 1.1, "screening": 0.00566, "electrons": "32 σ, 35 π, 16 δ, 4 φ", "spin": 1, "S²": 0.76, "highest_filled_level_eV": -2.84, "dipole_D": -3.77, "starts_tried": 14}, {"distance_Å": 1.2, "screening": 0.00398, "electrons": "32 σ, 35 π, 16 δ, 4 φ", "spin": 1, "S²": 0.76, "highest_filled_level_eV": -3.52, "dipole_D": -3.39, "next_configuration_eV": 0.33, "starts_tried": 19}, {"distance_Å": 1.3, "screening": 0.00277, "electrons": "32 σ, 36 π, 15 δ, 4 φ", "spin": 1, "S²": 0.76, "highest_filled_level_eV": -3.75, "dipole_D": -3.49, "next_configuration_eV": 0.44, "starts_tried": 14}, {"distance_Å": 1.4, "screening": 0.00193, "electrons": "32 σ, 36 π, 15 δ, 4 φ", "spin": 1, "S²": 0.77, "highest_filled_level_eV": -3.83, "dipole_D": -3.41, "starts_tried": 14}, {"distance_Å": 1.5, "screening": 0.00137, "electrons": "32 σ, 36 π, 15 δ, 4 φ", "spin": 1, "S²": 0.78, "highest_filled_level_eV": -3.72, "dipole_D": -3.48, "next_configuration_eV": 0.87, "starts_tried": 15}, {"distance_Å": 1.6, "screening": 0.000999, "electrons": "32 σ, 36 π, 15 δ, 4 φ", "spin": 1, "S²": 0.81, "highest_filled_level_eV": -3.65, "dipole_D": -3.67, "spin_in_other_methods": {"Hartree–Fock": 3}, "next_configuration_eV": 0.1, "starts_tried": 20}, {"distance_Å": 1.8, "screening": 0.000424, "electrons": "33 σ, 36 π, 14 δ, 4 φ", "spin": 3, "S²": 3.83, "highest_filled_level_eV": -4.28, "dipole_D": -4.31, "next_configuration_eV": 0.39, "starts_tried": 16}, {"distance_Å": 2.0, "screening": 8.33e-05, "electrons": "33 σ, 36 π, 14 δ, 4 φ", "spin": 3, "S²": 3.82, "highest_filled_level_eV": -3.97, "dipole_D": -4.49, "next_configuration_eV": 0.35, "starts_tried": 16}, {"distance_Å": 2.2, "screening": -0.000124, "electrons": "33 σ, 36 π, 14 δ, 4 φ", "spin": 3, "S²": 3.82, "highest_filled_level_eV": -3.64, "dipole_D": -4.84, "next_configuration_eV": 0.24, "starts_tried": 21}, {"distance_Å": 2.4, "screening": -0.000245, "electrons": "33 σ, 36 π, 14 δ, 4 φ", "spin": 3, "S²": 3.83, "highest_filled_level_eV": -3.37, "dipole_D": -5.29, "next_configuration_eV": 0.15, "starts_tried": 21}]}, "convergence_with_the_basis": [{"distance_Å": 0.35, "r²SCAN_eV": {"double_zeta": 3418.9, "triple_zeta": 3387.2, "quadruple_zeta": 3383.3}, "triple_over_quadruple_in_%": 0.1}, {"distance_Å": 0.8, "r²SCAN_eV": {"double_zeta": 241.2, "triple_zeta": 237.7, "quadruple_zeta": 237.1}, "triple_over_quadruple_in_%": 0.3}, {"distance_Å": 1.3, "r²SCAN_eV": {"double_zeta": 26.01, "triple_zeta": 25.69, "quadruple_zeta": 25.62}, "triple_over_quadruple_in_%": 0.3}, {"distance_Å": 1.8, "r²SCAN_eV": {"double_zeta": 2.807, "triple_zeta": 2.836, "quadruple_zeta": 2.829}, "triple_over_quadruple_in_%": 0.3}], "against_VASP": {"about": "How close VASP's PAW files can come. These are other runs than those above: r²SCAN without spin and with Fermi smearing of 0.3 eV, for the pair and its atoms, so that both codes treat spin and occupations alike. The values are free energies. VASP had its PBE-made files, a cubic box of 11 Å and the stated cutoff. Its error is against PySCF with all electrons, and includes those of its frozen cores, its overlapping spheres, its cutoff and its box, and that of PySCF's basis. The box's reached 3.5% in tests with Cs, at 3 eV. VASP's error is given as a percentage only where the all-electron repulsion is over 3 eV. A null is a run that didn't converge or finish, as VASP's may not where its spheres overlap far.", "values": [{"distance_Å": 0.9, "all_electrons_eV": 149.2, "VASP_eV": {"Na and Os at 400 eV": 3.646, "Na_pv and Os_pv at 400 eV": 134.1, "Na_sv_GW and Os_sv_GW at 900 eV": 193.7}, "error_in_%": {"Na and Os at 400 eV": -97.6, "Na_pv and Os_pv at 400 eV": -10.1, "Na_sv_GW and Os_sv_GW at 900 eV": 29.8}}, {"distance_Å": 1.0, "all_electrons_eV": 94.93, "VASP_eV": {"Na and Os at 400 eV": 4.142, "Na_pv and Os_pv at 400 eV": 83.9, "Na_sv_GW and Os_sv_GW at 900 eV": 115.3}, "error_in_%": {"Na and Os at 400 eV": -95.6, "Na_pv and Os_pv at 400 eV": -11.6, "Na_sv_GW and Os_sv_GW at 900 eV": 21.5}}, {"distance_Å": 1.1, "all_electrons_eV": 60.21, "VASP_eV": {"Na and Os at 400 eV": 5.425, "Na_pv and Os_pv at 400 eV": 52.88, "Na_sv_GW and Os_sv_GW at 900 eV": 68.56}, "error_in_%": {"Na and Os at 400 eV": -91.0, "Na_pv and Os_pv at 400 eV": -12.2, "Na_sv_GW and Os_sv_GW at 900 eV": 13.9}}, {"distance_Å": 1.2, "all_electrons_eV": 38.06, "VASP_eV": {"Na and Os at 400 eV": 6.284, "Na_pv and Os_pv at 400 eV": 33.45, "Na_sv_GW and Os_sv_GW at 900 eV": 41.1}, "error_in_%": {"Na and Os at 400 eV": -83.5, "Na_pv and Os_pv at 400 eV": -12.1, "Na_sv_GW and Os_sv_GW at 900 eV": 8.0}}, {"distance_Å": 1.3, "all_electrons_eV": 23.91, "VASP_eV": {"Na and Os at 400 eV": 6.184, "Na_pv and Os_pv at 400 eV": 21.34, "Na_sv_GW and Os_sv_GW at 900 eV": 24.99}, "error_in_%": {"Na and Os at 400 eV": -74.1, "Na_pv and Os_pv at 400 eV": -10.7, "Na_sv_GW and Os_sv_GW at 900 eV": 4.5}}, {"distance_Å": 1.4, "all_electrons_eV": 14.96, "VASP_eV": {"Na and Os at 400 eV": 5.382, "Na_pv and Os_pv at 400 eV": 13.81, "Na_sv_GW and Os_sv_GW at 900 eV": 15.55}, "error_in_%": {"Na and Os at 400 eV": -64.0, "Na_pv and Os_pv at 400 eV": -7.7, "Na_sv_GW and Os_sv_GW at 900 eV": 3.9}}, {"distance_Å": 1.5, "all_electrons_eV": 9.38, "VASP_eV": {"Na and Os at 400 eV": 4.303, "Na_pv and Os_pv at 400 eV": 9.014, "Na_sv_GW and Os_sv_GW at 900 eV": 9.912}, "error_in_%": {"Na and Os at 400 eV": -54.1, "Na_pv and Os_pv at 400 eV": -3.9, "Na_sv_GW and Os_sv_GW at 900 eV": 5.7}}, {"distance_Å": 1.6, "all_electrons_eV": 5.892, "VASP_eV": {"Na and Os at 400 eV": 3.199, "Na_pv and Os_pv at 400 eV": 5.858, "Na_sv_GW and Os_sv_GW at 900 eV": 6.386}, "error_in_%": {"Na and Os at 400 eV": -45.7, "Na_pv and Os_pv at 400 eV": -0.6, "Na_sv_GW and Os_sv_GW at 900 eV": 8.4}}, {"distance_Å": 1.8, "all_electrons_eV": 2.042, "VASP_eV": {"Na and Os at 400 eV": 1.261, "Na_pv and Os_pv at 400 eV": 2.104, "Na_sv_GW and Os_sv_GW at 900 eV": 2.319}}, {"distance_Å": 2.0, "all_electrons_eV": -0.005, "VASP_eV": {"Na and Os at 400 eV": -0.245, "Na_pv and Os_pv at 400 eV": 0.018, "Na_sv_GW and Os_sv_GW at 900 eV": 0.141}}, {"distance_Å": 2.2, "all_electrons_eV": -1.171, "VASP_eV": {"Na and Os at 400 eV": -1.252, "Na_pv and Os_pv at 400 eV": -1.167, "Na_sv_GW and Os_sv_GW at 900 eV": -1.08}}]}, "run_times": ["a free atom's levels in PySCF, in r²SCAN and then Hartree–Fock, to choose its frozen core, 2 runs (1 atoms): 3 to 20 s each on 16 vCPUs (AMD EPYC).", "all-electron runs of a free atom in PySCF: a search of its configurations in r²SCAN, and then LDA, PBE0, ωB97M-V, Hartree–Fock, MP2 and CCSD(T), 2 runs (1 atoms): 10 to 340 s each on 16 vCPUs (Intel Xeon).", "all-electron runs of the pair at each distance in PySCF: a search of its configurations in r²SCAN, and then LDA, PBE0, ωB97M-V, Hartree–Fock, MP2 and CCSD(T) (2 atoms): 2,400 s on 32 vCPUs (AMD EPYC).", "a search of the pair's configurations, in all-electron Hartree–Fock in PySCF (2 atoms): 4,185 s on 16 vCPUs (AMD EPYC).", "all-electron runs of a free atom in PySCF, from each high-spin filling of its s and d orbitals: r²SCAN, LDA, PBE0, ωB97M-V, Hartree–Fock, MP2 and CCSD(T) (1 atoms): 631 s on 16 vCPUs (AMD EPYC).", "all-electron r²SCAN single points without spin in PySCF, of the pair and its atoms (2 atoms): 153 s on 16 vCPUs (Intel Xeon)."]}